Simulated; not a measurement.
{"formula": "Ca6SbO8", "space_group": "Fm-3m", "property": "optical response and colour of a metal", "method": {"name": "r²SCAN", "program": "dft", "known_error": "In our tests on 21 metals, its reflectance near 633 nm missed the measured one by 4 percentage points in the median, but by 19 to 28 in copper, TiN and AuAl₂, and in an earlier test by 38 in VN."}, "notes": ["The spectrum is that of independent particles, without local fields or spin–orbit coupling. The free electrons' damping isn't calculated, but taken as 0.1 eV. The transitions between bands are smeared by 0.1 eV, and their lifetimes, which would smooth peaks and dips, are left out.", "A reflectance is a flat surface's at normal incidence, and the colour is that of its mirror reflection in daylight. They and ε are means over polarisations. The film is free-standing and has that mean ε, and the sunlight is AM1.5G. The sphere is far smaller than the wavelength, and a value for a range is a mean over photon energy. The dip is the lowest clear local minimum from 390 to 750 nm, and its place is only rough.", "The lowest plasmon is taken as the first energy at which ε₁ rises through zero with an ε₂ under 2, or under 5 if that zero is sharp. The strongest peak of energy loss can lie far higher."], "caution": "The crystal's structure or ground state is in some doubt; see the notes after the results.", "values": {"unscreened_plasma_energy_of_free_electrons_eV": 1.87, "lowest_plasmon_eV": 0.93, "interband_onset_eV": 2.13, "width_of_clear_window_above_plasmon_eV": 1.2, "reflectance_percent": {"450 nm": 11, "550 nm": 12, "633 nm": 11, "650 nm": 10}, "permittivity_at_633_nm": {"ε1": 4.0, "ε2": 0.28}, "dip_in_reflectance": {"wavelength_nm": 390, "reflectance_percent": 7}, "interband_ε2": {"0.5 eV": 0.0, "0.75 eV": 0.0, "1 eV": 0.0, "1.25 eV": 0.0, "1.5 eV": 0.0, "2 eV": 0.36, "3 eV": 1.2, "5 eV": 0.43}, "colour_CIELAB": {"L*": 42, "a*": -4, "b*": 5, "C*": 7}, "sunlight_absorbed_by_an_opaque_piece_percent": 85, "daylight_through_a_10_nm_film_percent": 86, "absorption_of_a_small_sphere_in_water_um2_per_um3": {"400 to 700 nm": 5.9, "700 to 1350 nm": 0.97}, "mean_interband_ε2_from_800_to_2500_nm": 0.0}, "structure": {"cell": {"a": 9.575}, "sites": [["Ca", "24d", 0, 0.25, 0.25], ["Sb", "4a", 0, 0, 0], ["O", "8c", 0.25, 0.25, 0.25], ["O", "24e", 0.223, 0, 0]], "relaxed_in": "r²SCAN", "starting_structure": "a calculated one from the Alexandria database"}, "ground_state": {"method": "r²SCAN", "program": "dft", "energy_above_hull_meV_per_atom": 83, "magnetic_order": "none"}, "notes_on_the_results": {"notes": ["With the transitions between bands, the lowest plasmon lies at 0.93 eV, where the mean ε₁ rises through zero and ε₂, with the free electrons' part, is 0.43.", "Up to 8 eV, the mean ε₂ of the transitions between bands has local peaks of 2.1 at 2.4 eV, 1.5 at 4.7 eV and 5.0 at 7.3 eV. It first reaches 1 at 2.13 eV. It stays under 1 from the plasmon up to 2.13 eV, which is a clear window of 1.20 eV.", "Between 0.5 and 5 eV, a small sphere of it in water absorbs with its most prominent peak at 0.68 eV, where its cross-section for each volume is 67 μm² per μm³ and ε is −3.5 + 1.1i. The sphere's plasmon needs ε₁ near −3.5 and a small ε₂.", "The remaining notes are on the crystal's structure and ground state.", "The ground state's Fermi level lies about 1.2 eV above a gap of about 2.7 eV, with 1 electron between them for every 15 atoms, and about 0.3 eV below a gap of about 0.9 eV, with 1 hole between them for every 15 atoms.", "By the formula's charges, its Sb has a partly filled s shell, so in the real crystal those ions may split into two valences and open a gap. In our tests BaBiO₃, SrBiO₃ and BiO₂ were metals with one Bi site, but had gaps in lower forms with two."]}, "run_times": {"this_property": ["r²SCAN single point with independent-particle optics (15 atoms, 7×7×7 k-mesh, 160 bands, k·p interpolation between the k-points): 44 s on 4 vCPUs (AMD EPYC)."]}}